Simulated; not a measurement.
{"formula": "Zn8TeSe7", "space_group": "F-43m", "property": "self-trapping of a carrier as a small polaron", "of": {"carrier": "hole"}, "method": {"name": "r²SCAN supercell at one k-point, searched from several distortions in PBEsol, with the carrier's self-interaction avoided by taking its energy from an orbital of the distorted, neutral cell and its forces from a run with a twentieth of it", "program": "VASP 6.6.1, with our DFT code for the permittivities", "known_error": "In 34 cases in oxides and halides, of which only three were free holes, it agreed with measurement on whether a carrier traps itself."}, "notes": ["Only a few of the crystal's bonds and sites were distorted, so a trap elsewhere isn't ruled out.", "The values leave out spin–orbit coupling.", "The remaining notes are on the crystal's structure and ground state.", "The gap in r²SCAN is typically 20 to 30% too narrow, by our tests.", "With spin–orbit coupling a gap in r²SCAN is usually too narrow, so it needn't be nearer the real one than the gap without."], "values": {"trapping_energy_eV": 0.0}, "structure": {"cell": {"a": 11.449}, "sites": [["Zn", "16e", 0.1299, 0.1299, 0.1299], ["Zn", "16e", 0.6247, 0.6247, 0.6247], ["Te", "4a", 0, 0, 0], ["Se", "4b", 0.5, 0.5, 0.5], ["Se", "24g", 0.5005, 0.25, 0.25]], "relaxed_in": "r²SCAN", "starting_structure": "an ordered model of a disordered alloy, made by putting other elements into a structure from the Materials Project or the Crystallography Open Database and relaxing it with the learned potential PET-OMat"}, "ground_state": {"method": "r²SCAN", "program": "our DFT code", "energy_above_hull_meV_per_atom": 13, "magnetic_order": "none"}, "notes_on_the_results": {"notes": ["The supercell has 64 atoms, and its images lie 11.4 Å apart. In that cell, at one mean-value k-point, away from Γ, VASP relaxed six starting distortions with PBEsol, in which none bound the hole, and then the likeliest of them with r²SCAN. In r²SCAN, at that k-point, the undistorted cell's highest filled orbital is 54% on Se, 24% on Te and 22% on Zn, counting only what lies within spheres about the atoms.", "No self-trapped hole was found. From the likeliest starting structure it spread too far to count as localised in both functionals, even when the forces that it exerts on the atoms were artificially increased. So the trapping energy is given as 0. A large polaron, wider than the cell, isn't ruled out.", "A starting distortion around a single atom was calculated for Se, Te and Zn. A lower state may have been missed, since the starting structures covered one of the two sites of Zn. The valence-band top is mixed with Zn's 3d levels, which r²SCAN puts too high. That favours a free hole, so a hole that would trap itself may have been missed."]}, "run_times": {"this_property": ["Our DFT code, r²SCAN single point (16 atoms, 3×3×3 k-mesh): 9 s on 4 vCPUs (Intel Xeon 6975P-C).", "Our DFT code, r²SCAN DFPT Γ-point phonons, permittivity and Born charges with their ground state (16 atoms, 4×4×4 k-mesh, 4×4×4 k-mesh for the density and further k-points of its own for the field's response): 81 s on 16 vCPUs (AMD EPYC)."]}}